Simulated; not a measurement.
{"formula": "PdRh2S4", "space_group": "Fd-3m", "property": "optical response and colour of a metal", "method": {"name": "r²SCAN", "program": "dft", "known_error": "In our tests on 21 metals, its reflectance near 633 nm missed the measured one by 4 percentage points in the median, but by 19 to 28 in copper, TiN and AuAl₂, and in an earlier test by 38 in VN."}, "notes": ["The spectrum is that of independent particles, without local fields or spin–orbit coupling. The free electrons' damping isn't calculated, but taken as 0.1 eV. The transitions between bands are smeared by 0.1 eV, and their lifetimes, which would smooth peaks and dips, are left out.", "A reflectance is a flat surface's at normal incidence, and the colour is that of its mirror reflection in daylight. They and ε are means over polarisations. The film is free-standing and has that mean ε, and the sunlight is AM1.5G. The sphere is far smaller than the wavelength, and a value for a range is a mean over photon energy. The dip is the lowest clear local minimum from 390 to 750 nm, and its place is only rough.", "The lowest plasmon is taken as the first energy at which ε₁ rises through zero with an ε₂ under 2, or under 5 if that zero is sharp. The strongest peak of energy loss can lie far higher."], "structure": {"origin_choice": 2, "cell": {"a": 9.906}, "sites": [["Pd", "8a", 0.125, 0.125, 0.125], ["Rh", "16d", 0.5, 0.5, 0.5], ["S", "32e", 0.2614, 0.2614, 0.2614]], "relaxed_in": "r²SCAN", "starting_structure": "a calculated one, made by putting other elements into a structure from the Materials Project or the Crystallography Open Database and relaxing it with the learned potential PET-OMat"}, "values": {"unscreened_plasma_energy_of_free_electrons_eV": 2.7, "lowest_plasmon_eV": 5.55, "interband_onset_eV": null, "reflectance_percent": {"450 nm": 49, "550 nm": 44, "633 nm": 46, "650 nm": 46}, "permittivity_at_633_nm": {"ε1": 9.4, "ε2": 17}, "dip_in_reflectance": {"wavelength_nm": 520, "reflectance_percent": 40}, "interband_ε2": {"0.5 eV": 39, "0.75 eV": 12, "1 eV": 4.9, "1.25 eV": 4.8, "1.5 eV": 9.5, "2 eV": 17, "3 eV": 16, "5 eV": 5.9}, "colour_CIELAB": {"L*": 72, "a*": 6, "b*": -4, "C*": 7}, "sunlight_absorbed_by_an_opaque_piece_percent": 55, "daylight_through_a_10_nm_film_percent": 29, "absorption_of_a_small_sphere_in_water_um2_per_um3": {"400 to 700 nm": 13, "700 to 1350 nm": 6.8}, "mean_interband_ε2_from_800_to_2500_nm": 10}, "ground_state": {"method": "r²SCAN", "program": "dft", "energy_above_hull_meV_per_atom": 46, "magnetic_order": "none"}, "notes_on_the_results": {"notes": ["The mean ε₁ first rises through zero at 1.03 eV, but with an ε₂ of 5.5 that is too damped to count as a plasmon. The lowest zero that is sharp, or has little loss, is the plasmon at 5.55 eV.", "Up to 8 eV, the mean ε₂ of the transitions between bands has local peaks of 17 at 2.0 eV, 18 at 2.8 eV, 11 at 3.9 eV and 5.7 at 6.3 eV. It is already over 1 at 0.3 eV, the lowest energy that is looked at, so no onset is given. A clear window, in which it stays under 1 just above the plasmon, is looked for only where the plasmon lies under 5 eV.", "Between 0.5 and 5 eV, a small sphere of it in water absorbs with its most prominent peak at 0.98 eV, where its cross-section for each volume is 18 μm² per μm³ and ε is −2.5 + 5.8i. By 5 eV that cross-section has risen further, to 80. The sphere's plasmon needs ε₁ near −3.5 and a small ε₂."]}, "run_times": {"this_property": ["r²SCAN single point with independent-particle optics (14 atoms, 6×6×6 k-mesh, 180 bands, k·p interpolation between the k-points): 55 s on 4 vCPUs (AMD EPYC)."]}}